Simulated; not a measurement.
{"material": "amorphous SiO₂/largely crystalline HfO₂ with an oxide layer of 75% Pm and 25% Pb", "family": "dipole layers between amorphous silica and largely crystalline hafnia", "design": {"dopant": "Pm", "codopant": "Pb", "share": 25}, "added_cations_1e14_per_cm2": {"Pb": 1.81, "Pm": 5.44}, "method": "Learned potentials made this structure. NEP89 quenched the two films, and PET-MAD relaxed them, and then, with every mass set to 25 u, melted the middle of the stack at 5000 K, held it at 3200 K for 4.5 ps, cooled it to 1400 K in 9 ps and then to 100 K, and relaxed it. r²SCAN in our DFT code at 500 eV (PAW, Γ point, dipole correction) then relaxed it for up to 12 steps, towards 0.12 eV/Å. Atoms tagged 0 stayed where the potentials put them, and those tagged 2 moved as one body. The undoped stacks' and crystalline oxides' values were calculated beforehand in our DFT code, with the same PAW files. A threshold shift is the vacuum step of a blank, which is the same stack with a layer of HfO₂, less this stack's. The learned potential is poor for open 4f shells, so it melted La in place of Pm, and only the DFT relaxation tells the two apart. There Pm is trivalent, with its 4f electrons held in the core, so their levels are left out of the gap.", "check_against_measurements": "This method missed its check: for six elements, differences between mean shifts were 0.32 V off, where 0.25 was allowed and predicting no change gives 0.44. That supports a large change's direction, and not its size. The other quantities are unchecked. No measured shift was compared for Pb. No measured shift was compared for Pm.", "limits": "There is no silicon channel, gate metal or fixed charge, and the layer was put at the interface by hand. The potentials have no explicit long-range electrostatics. PET-MAD's energies favour large dipoles more than r²SCAN's do, so it probably exaggerates differences between layers. The slab's free faces can set its gap. The melt's height is fixed by an assumed volume for each oxide, which the added thickness mostly repeats.", "note": "This is one small glass. Its step scatters from glass to glass by 0.6 to 1.2 V, depending on the layer, so only the mean of many is a prediction. A state's shares are as our DFT code divides it among the atoms, and another division would give other shares.", "caution": "Some of these results are doubtful; see the notes after them.", "zero_of_the_shifts": "The blank only adds HfO₂ to HfO₂, which should shift nothing, yet its vacuum step lies 0.26 ± 0.05 V from that of the stack with no layer, for an unknown cause. So the zero of these shifts is unsure by about that much, and those from the blank were mostly more negative than the measured ones.", "threshold_shift_of_all_cells_V": {"mean": -0.621, "standard_error": 0.069, "cells": 128, "mean_from_the_stack_with_no_layer": -0.356}, "r2SCAN": {"vacuum_step_hafnia_less_silica_eV": -1.377, "slab_gap_eV": 3.416, "highest_filled_state_shares": {"O": 0.73, "Si": 0.02, "Hf": 0.01, "Pm": 0.01, "Pb": 0.22}, "lowest_empty_state_shares": {"O": 0.39, "Si": 0.0, "Hf": 0.61, "Pm": 0.0, "Pb": 0.0}, "threshold_shift_V": 0.087, "largest_force_left_eV_per_angstrom": 0.062, "dopants": {"Pb": {"effective_coordination_number": 3.4, "oxygen_bond_angstrom": 2.367, "share_of_its_oxygens_on_Si": 0.75, "share_of_its_oxygens_on_Hf": 0.25}, "Pm": {"effective_coordination_number": 5.52, "oxygen_bond_angstrom": 2.365, "share_of_its_oxygens_on_Si": 0.33, "share_of_its_oxygens_on_Hf": 0.7}}, "Si_O_Si_bridges": 43, "oxygens_on_one_Si": 10, "O_O_bonds": 0}, "structure_from_the_learned_potentials": {"cell_angstrom": [10.5, 10.5, 30.0], "elements": "O Si O Si O O O Si Si Si Si O O O O O O O Si O O O O O O O O Si Si O O O Si Si Si Si O O O O O Si O Si Si O O Si O O O Si Si Si O O Si O O O O O O O O O O Si Si O O Si O O O Hf Hf O O O O Hf Hf O O Hf O O O Hf Hf O Hf O O O O O O Hf Hf Hf O Hf Hf O O O O O O O O O Hf Hf Hf O O O O Hf Hf O O O Hf O O Hf O Hf Hf O Hf O O O O Hf O O O O O Pm O O O Pm Pb Pm Pm O Pm O Pm O O O O Pb O", "tags": "0001110010001000011100110010001011000011000011100001111111001111101111101221112211222212211111211122221112111111111222212222221111212121221222221111111111111111111", "positions_angstrom": [[5.39, 8.342, 6.13], [2.246, 3.444, 6.214], [2.34, 6.485, 8.198], [3.586, 8.884, 11.32], [9.152, 5.178, 11.05], [7.079, 9.247, 13.635], [1.194, 2.421, 5.496], [0.856, 8.887, 6.712], [7.722, 4.604, 10.392], [4.861, 2.137, 6.828], [2.404, 6.354, 6.569], [0.125, 1.775, 7.821], [8.505, 10.001, 11.32], [1.341, 10.381, 6.275], [5.27, 7.155, 8.446], [6.27, 3.005, 6.84], [5.158, 4.375, 8.689], [3.121, 3.862, 10.162], [1.974, 1.092, 11.388], [4.154, 3.278, 14.81], [3.773, 2.955, 5.921], [7.704, 4.504, 8.724], [8.862, 0.802, 13.499], [3.811, 4.696, 12.616], [3.962, 6.274, 6.2], [1.108, 8.76, 8.31], [2.491, 8.035, 10.417], [6.443, 4.4, 7.693], [5.823, 9.786, 6.744], [7.312, 9.922, 6.155], [6.975, 0.833, 9.836], [1.628, 7.661, 5.974], [3.96, 4.799, 14.267], [6.607, 1.884, 11.001], [0.986, 2.712, 8.801], [5.941, 8.342, 9.301], [6.418, 5.698, 6.701], [5.719, 9.681, 8.372], [3.132, 10.489, 11.187], [6.711, 6.855, 16.614], [4.353, 1.982, 8.38], [0.433, 1.247, 6.318], [5.031, 0.62, 6.27], [8.786, 10.09, 6.708], [10.382, 0.108, 13.542], [5.057, 8.631, 10.629], [7.726, 5.192, 14.646], [1.553, 7.498, 9.212], [9.752, 8.802, 6.444], [9.444, 0.815, 5.856], [1.853, 4.984, 5.879], [2.69, 3.983, 11.715], [0.172, 5.128, 10.501], [6.558, 5.476, 15.752], [0.738, 0.455, 12.208], [2.399, 2.446, 12.288], [7.697, 10.407, 12.734], [5.168, 2.548, 10.753], [0.121, 3.906, 9.449], [8.699, 10.322, 8.323], [7.503, 8.453, 9.654], [5.204, 5.723, 14.788], [6.672, 5.592, 11.069], [0.38, 6.601, 9.867], [1.51, 1.696, 9.96], [2.088, 3.343, 7.813], [1.272, 4.81, 11.667], [7.976, 10.05, 9.755], [4.421, 3.184, 9.472], [7.688, 3.084, 10.994], [6.589, 1.072, 12.399], [5.295, 6.881, 6.844], [5.826, 9.15, 18.586], [7.803, 0.591, 24.5], [7.475, 9.341, 22.686], [4.908, 5.81, 20.275], [7.461, 0.469, 18.189], [8.45, 1.992, 19.37], [10.244, 0.596, 24.449], [4.946, 9.347, 22.49], [3.727, 5.483, 18.597], [2.323, 4.072, 19.179], [1.113, 4.091, 22.975], [2.552, 4.09, 24.502], [4.994, 7.595, 24.448], [8.949, 5.841, 24.075], [6.501, 4.087, 16.66], [7.803, 4.091, 24.504], [2.226, 2.341, 22.687], [10.049, 2.495, 20.383], [7.296, 7.725, 18.706], [0.846, 2.459, 18.898], [7.524, 3.959, 18.841], [3.237, 9.954, 19.43], [2.553, 0.59, 24.501], [3.56, 8.242, 16.247], [7.924, 9.041, 17.18], [0.803, 7.64, 20.858], [7.475, 2.342, 22.688], [3.698, 5.84, 24.076], [3.698, 9.339, 24.075], [6.363, 4.092, 22.976], [9.127, 7.31, 19.495], [10.242, 5.896, 20.384], [10.133, 9.253, 20.256], [2.225, 9.341, 22.687], [3.721, 4.13, 20.71], [6.288, 7.645, 20.762], [6.139, 2.371, 18.693], [0.952, 4.114, 20.868], [0.552, 0.583, 20.736], [6.265, 3.994, 20.786], [5.765, 0.591, 20.824], [0.944, 5.639, 18.799], [4.979, 2.453, 20.42], [1.112, 0.591, 22.976], [8.949, 2.341, 24.077], [10.244, 4.096, 24.445], [10.198, 2.348, 22.491], [8.948, 4.338, 20.28], [7.804, 7.591, 24.501], [1.113, 7.591, 22.973], [8.948, 9.341, 24.076], [2.553, 7.589, 24.499], [10.197, 9.35, 22.489], [10.197, 5.85, 22.49], [4.862, 9.223, 20.36], [2.534, 1.037, 16.812], [8.316, 9.731, 19.645], [0.278, 5.127, 16.8], [2.225, 5.84, 22.687], [1.942, 0.733, 18.643], [6.363, 7.591, 22.975], [3.442, 2.22, 19.076], [6.362, 0.59, 22.975], [6.586, 5.788, 18.997], [7.476, 5.84, 22.689], [10.244, 7.596, 24.446], [6.061, 0.607, 16.592], [3.698, 2.34, 24.077], [4.948, 2.347, 22.493], [4.993, 4.095, 24.448], [4.994, 0.592, 24.447], [4.947, 5.85, 22.491], [10.393, 3.923, 15.193], [2.546, 7.613, 18.198], [0.496, 7.087, 16.536], [3.771, 7.487, 20.265], [10.218, 9.065, 13.918], [4.645, 2.332, 16.882], [7.737, 6.687, 12.726], [5.707, 8.93, 15.732], [1.804, 2.664, 15.078], [0.458, 0.837, 14.864], [8.469, 2.832, 15.394], [3.676, 8.464, 12.85], [9.984, 9.351, 16.282], [9.034, 4.374, 17.516], [2.529, 5.345, 14.752], [1.936, 3.978, 17.087], [0.649, 9.563, 18.481], [2.179, 7.639, 14.397], [8.802, 1.053, 16.863]]}, "structure_after_r2SCAN": {"cell_angstrom": [10.5, 10.5, 30.0], "elements": "O Si O Si O O O Si Si Si Si O O O O O O O Si O O O O O O O O Si Si O O O Si Si Si Si O O O O O Si O Si Si O O Si O O O Si Si Si O O Si O O O O O O O O O O Si Si O O Si O O O Hf Hf O O O O Hf Hf O O Hf O O O Hf Hf O Hf O O O O O O Hf Hf Hf O Hf Hf O O O O O O O O O Hf Hf Hf O O O O Hf Hf O O O Hf O O Hf O Hf Hf O Hf O O O O Hf O O O O O Pm O O O Pm Pb Pm Pm O Pm O Pm O O O O Pb O", "tags": "0001110010001000011100110010001011000011000011100001111111001111101111101221112211222212211111211122221112111111111222212222221111212121221222221111111111111111111", "positions_angstrom": [[5.39, 8.342, 6.13], [2.246, 3.444, 6.214], [2.34, 6.485, 8.198], [3.624, 8.892, 11.286], [9.135, 5.199, 11.026], [7.066, 9.257, 13.546], [1.194, 2.421, 5.496], [0.856, 8.887, 6.712], [7.698, 4.643, 10.377], [4.861, 2.137, 6.828], [2.404, 6.354, 6.569], [0.125, 1.775, 7.821], [8.517, 10.021, 11.282], [1.341, 10.381, 6.275], [5.27, 7.155, 8.446], [6.27, 3.005, 6.84], [5.158, 4.375, 8.689], [3.102, 3.836, 10.149], [1.995, 1.039, 11.303], [4.126, 3.136, 14.591], [3.773, 2.955, 5.921], [7.704, 4.504, 8.724], [9.017, 0.732, 13.441], [3.695, 4.719, 12.594], [3.962, 6.274, 6.2], [1.108, 8.76, 8.31], [2.504, 8.043, 10.411], [6.443, 4.4, 7.693], [5.823, 9.786, 6.744], [7.312, 9.922, 6.155], [6.961, 0.848, 9.841], [1.628, 7.661, 5.974], [3.922, 4.702, 14.229], [6.625, 1.914, 11.006], [0.986, 2.712, 8.801], [5.941, 8.342, 9.301], [6.418, 5.698, 6.701], [5.719, 9.681, 8.372], [3.204, 10.498, 11.131], [6.952, 6.675, 16.226], [4.353, 1.982, 8.38], [0.433, 1.247, 6.318], [5.031, 0.62, 6.27], [8.786, 10.09, 6.708], [10.437, -0.164, 13.351], [5.085, 8.634, 10.62], [7.822, 5.043, 14.222], [1.553, 7.498, 9.212], [9.752, 8.802, 6.444], [9.444, 0.815, 5.856], [1.853, 4.984, 5.879], [2.628, 3.955, 11.687], [0.151, 5.134, 10.488], [6.712, 5.297, 15.387], [0.762, 0.315, 12.038], [2.366, 2.39, 12.242], [7.754, 10.42, 12.714], [5.172, 2.556, 10.765], [0.121, 3.906, 9.449], [8.699, 10.322, 8.323], [7.505, 8.463, 9.637], [5.253, 5.547, 14.63], [6.667, 5.674, 10.996], [0.38, 6.606, 9.864], [1.541, 1.671, 9.903], [2.088, 3.343, 7.813], [1.224, 4.782, 11.653], [7.961, 10.065, 9.739], [4.424, 3.181, 9.476], [7.687, 3.124, 10.977], [6.698, 1.15, 12.432], [5.295, 6.881, 6.844], [6.026, 8.797, 18.093], [8.134, 0.335, 23.997], [7.806, 9.085, 22.184], [5.229, 5.542, 19.78], [7.722, 0.313, 17.731], [8.736, 1.766, 18.968], [10.575, 0.34, 23.946], [5.277, 9.092, 21.987], [4.008, 5.258, 18.136], [2.644, 3.796, 18.698], [1.444, 3.835, 22.472], [2.883, 3.834, 23.999], [5.324, 7.34, 23.946], [9.28, 5.585, 23.572], [6.743, 3.871, 16.231], [8.134, 3.835, 24.001], [2.557, 2.085, 22.184], [10.377, 2.238, 19.895], [7.585, 7.488, 18.256], [1.16, 2.14, 18.424], [7.887, 3.734, 18.34], [3.477, 9.616, 18.997], [2.884, 0.334, 23.998], [3.703, 8.069, 16.042], [8.124, 8.874, 16.737], [1.156, 7.4, 20.325], [7.806, 2.087, 22.185], [4.028, 5.585, 23.573], [4.029, 9.084, 23.572], [6.694, 3.837, 22.474], [9.442, 7.079, 19.032], [10.583, 5.656, 19.864], [10.419, 9.012, 19.768], [2.556, 9.085, 22.184], [4.06, 3.859, 20.216], [6.609, 7.404, 20.276], [6.458, 2.188, 18.208], [1.291, 3.865, 20.363], [0.872, 0.317, 20.259], [6.603, 3.752, 20.318], [6.087, 0.324, 20.299], [1.283, 5.383, 18.269], [5.331, 2.204, 19.929], [1.443, 0.335, 22.473], [9.28, 2.086, 23.574], [10.575, 3.841, 23.943], [10.529, 2.092, 21.988], [9.306, 4.111, 19.756], [8.135, 7.335, 23.998], [1.444, 7.336, 22.47], [9.279, 9.085, 23.573], [2.884, 7.334, 23.996], [10.528, 9.094, 21.987], [10.528, 5.594, 21.987], [5.147, 8.957, 19.88], [2.957, 0.763, 16.358], [8.612, 9.498, 19.159], [0.736, 4.88, 16.214], [2.556, 5.584, 22.184], [2.277, 0.441, 18.153], [6.694, 7.335, 22.472], [3.774, 1.925, 18.614], [6.693, 0.335, 22.472], [6.925, 5.53, 18.54], [7.807, 5.584, 22.186], [10.575, 7.34, 23.943], [6.197, 0.369, 16.263], [4.029, 2.084, 23.574], [5.279, 2.091, 21.99], [5.324, 3.839, 23.945], [5.325, 0.337, 23.944], [5.278, 5.594, 21.989], [10.74, 3.572, 14.709], [2.762, 7.367, 17.957], [0.583, 6.871, 16.149], [4.08, 7.208, 19.863], [10.053, 8.806, 13.563], [4.917, 2.131, 16.496], [7.856, 6.786, 12.58], [5.857, 8.744, 15.559], [1.99, 2.157, 14.799], [0.76, 0.249, 14.676], [8.699, 2.814, 15.029], [3.793, 8.515, 12.816], [10.162, 8.956, 15.937], [9.381, 4.136, 16.96], [2.566, 5.358, 14.828], [2.254, 3.562, 16.661], [0.925, 9.314, 17.971], [2.326, 7.67, 14.282], [8.947, 0.998, 16.413]]}, "notes_on_the_results": {"known_limit": "Where our DFT code holds a lanthanide's 4f shell in the core, it uses pslibrary's PAW files with an added f projector. That projector was set by agreement with VASP, so a repeat in VASP isn't wholly independent. "}, "run_times": ["melt and quench of 2 cells with the learned potential PET-MAD, 64 runs (163 atoms): 2,333 to 4,987 s each on 4 vCPUs (AMD EPYC, Intel Xeon).", "r²SCAN relaxation in our DFT code, 128 runs (163 atoms): 156 to 1,598 s each on 16 vCPUs (AMD EPYC, Intel Xeon).", "HSE06 single point in our DFT code, 4 runs (163 atoms): 1,265 to 1,348 s each on 16 vCPUs (AMD EPYC, Intel Xeon)."]}